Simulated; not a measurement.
{"material": "amorphous BeTiO₃ on Si", "family": "amorphous insulators on silicon, germanium and other cubic channels", "design": {"channel": "Si", "host": "Be", "guest": "Ti", "share": 0.5, "nitrogen": 0}, "what": "one periodic stack of amorphous BeTiO₃ and Si(001), with two interfaces", "formula": "Be26Ti26O94Si88", "method": "A stack is periodic, with two abrupt interfaces on Si(001), and has no native oxide, interlayer, hydrogen or fixed charge. The insulator has just enough extra anions to take the electrons of the faces' cut bonds. The insulator was melted and quenched between the faces by the learned potential PET-MAD, with every mass set to 25 u, under restraints that keep the channel whole, its back bonds free of anions, the anions apart and the film unpolarised. Then r²SCAN relaxed it for up to about eight steps at one k-point, with the channel's inner planes held, and lined up the two sides by the potentials at their atoms. The insulator's edges are medians over 6 cells of the glass alone, which PET-MAD quenched and r²SCAN relaxed. They are from PBE0 with 1/ε∞ of exact exchange, in one snapshot of PET-MAD's zero-point and 300 K vibrations. The channel's edges are HSE06's at r²SCAN's lattice, with the valence edge raised as spin–orbit coupling raises r²SCAN's. The code is our DFT code, but for the channel's lattice and spin–orbit shift and the glass's ε∞, which are VASP's.", "check_against_measurements": {"summary": "This method failed its check, against internal photoemission from one group on 12 channels and photoemission from seven groups on silicon. Between channels, a change in the insulator's conduction edge over the channel's valence edge was 0.68 eV off (root mean square), where 0.5 was allowed and predicting no change gives 0.70. A change of insulator was 0.69 eV off for electrons, against 0.64, and 0.87 for holes, against 0.92. Without silica, both were about twice as far off as predicting no change. Against internal photoemission, the conduction edges of insulators other than silica lay 0.5 eV too low on silicon, on average, and 0.5 eV too high on germanium. Barriers for holes were 0.7 eV too high on average, and Al₂O₃'s and HfO₂'s on silicon 0.9 to 2.3 eV too high. Nine of the alloy channels weren't compared, SiGe among them. The channel's gap, which the barrier for electrons subtracts, is unchecked, as are the density, the permittivity and the bonds.", "properties": {}}, "caveats": ["The potential feels no long-range field, and it sets where the ions near the interface end up, and so the interface's dipole. Melting eight pairs again in r²SCAN moved their mean barriers by up to 0.7 eV, and the standard errors leave that out.", "A stack has a gap if r²SCAN gives it over 0.3 eV at its one k-point. The others are averaged in, and the mean is unsound if they are the majority.", "By our own rule, a cell is partly crystallised if its cations' strongest Bragg peak is over half a perfect crystal's. Glassy ones have 0.15 to 0.4 of it, and some lie between.", "The hybrid's gaps of these glasses can miss those of real films by about 2 eV either way. Silica's is 9.9 eV against a measured 8.9 (Afanas'ev and Stesmans, 2000)."], "against_photoemission": "This very pair wasn't compared. In the check's TiO₂ on Si, the barrier for holes is 1.13 eV above one group's measured value. This design may miss by another amount.", "this_stack": {"electron_barrier_ev": null, "hole_barrier_ev": null, "r2scan_gap_at_one_k_point_ev": 0.146}, "mean_of_all_stacks": {"electron_barrier_ev": null, "hole_barrier_ev": null, "percent_with_a_gap": 20.0}, "partly_crystallised": false, "strongest_bragg_peak_of_the_cations": 0.196, "mean_atom_of_the_channel_faces": {"bonds_to_insulator_anions": 2.0, "bonds_to_insulator_cations": 0.0, "bonds_along_the_face": 0.0, "share_with_under_four_bonds": 0.0}, "largest_force_left_ev_angstrom": 0.032, "quench_ps": 14.4, "structure_from_learned_potential": {"lattice_angstrom": [[10.88, 0.0, 0.0], [0.0, 10.88, 0.0], [0.0, 0.0, 29.908]], "sites_fractional": [["Si", 0.9843, 0.9779, 0.4554], ["Si", 0.265, 0.2702, 0.4542], ["Si", 0.024, 0.5178, 0.4537], ["Si", 0.2284, 0.7249, 0.452], ["Si", 0.5246, 0.0152, 0.4519], ["Si", 0.7242, 0.2296, 0.4603], ["Si", 0.4769, 0.4734, 0.4564], ["Si", 0.7636, 0.7841, 0.4583], ["Si", 0.1255, 0.3756, 0.4076], ["Si", 0.372, 0.122, 0.4113], ["Si", 0.1219, 0.8709, 0.4084], ["Si", 0.3771, 0.6205, 0.4097], ["Si", 0.6226, 0.3697, 0.4114], ["Si", 0.8744, 0.1277, 0.4133], ["Si", 0.6296, 0.8779, 0.4063], ["Si", 0.8674, 0.6251, 0.4149], ["Si", 0.9974, 0.2484, 0.3651], ["Si", 0.2486, 0.9981, 0.3648], ["Si", 0.9937, 0.7457, 0.3648], ["Si", 0.2517, 0.5001, 0.3629], ["Si", 0.4978, 0.2476, 0.3646], ["Si", 0.7559, 0.0051, 0.3634], ["Si", 0.5, 0.7488, 0.3645], ["Si", 0.7476, 0.499, 0.3666], ["Si", 0.125, 0.125, 0.3183], ["Si", 0.375, 0.375, 0.3183], ["Si", 0.125, 0.625, 0.3183], ["Si", 0.375, 0.875, 0.3183], ["Si", 0.625, 0.125, 0.3183], ["Si", 0.875, 0.375, 0.3183], ["Si", 0.625, 0.625, 0.3183], ["Si", 0.875, 0.875, 0.3183], ["Si", 0.0, 0.0, 0.2728], ["Si", 0.25, 0.25, 0.2728], ["Si", 0.0, 0.5, 0.2728], ["Si", 0.25, 0.75, 0.2728], ["Si", 0.5, 0.0, 0.2728], ["Si", 0.75, 0.25, 0.2728], ["Si", 0.5, 0.5, 0.2728], ["Si", 0.75, 0.75, 0.2728], ["Si", 0.125, 0.375, 0.2274], ["Si", 0.375, 0.125, 0.2274], ["Si", 0.125, 0.875, 0.2274], ["Si", 0.375, 0.625, 0.2274], ["Si", 0.625, 0.375, 0.2274], ["Si", 0.875, 0.125, 0.2274], ["Si", 0.625, 0.875, 0.2274], ["Si", 0.875, 0.625, 0.2274], ["Si", 0.0, 0.25, 0.1819], ["Si", 0.25, 0.0, 0.1819], ["Si", 0.0, 0.75, 0.1819], ["Si", 0.25, 0.5, 0.1819], ["Si", 0.5, 0.25, 0.1819], ["Si", 0.75, 0.0, 0.1819], ["Si", 0.5, 0.75, 0.1819], ["Si", 0.75, 0.5, 0.1819], ["Si", 0.125, 0.125, 0.1364], ["Si", 0.375, 0.375, 0.1364], ["Si", 0.125, 0.625, 0.1364], ["Si", 0.375, 0.875, 0.1364], ["Si", 0.625, 0.125, 0.1364], ["Si", 0.875, 0.375, 0.1364], ["Si", 0.625, 0.625, 0.1364], ["Si", 0.875, 0.875, 0.1364], ["Si", 0.9969, 0.9998, 0.0929], ["Si", 0.2484, 0.2524, 0.0878], ["Si", 0.9967, 0.5002, 0.0893], ["Si", 0.2576, 0.7449, 0.0919], ["Si", 0.4992, 0.001, 0.0903], ["Si", 0.7478, 0.2544, 0.0902], ["Si", 0.4999, 0.4964, 0.0894], ["Si", 0.7526, 0.7532, 0.0911], ["Si", 0.1103, 0.3704, 0.0411], ["Si", 0.38, 0.1258, 0.0424], ["Si", 0.1311, 0.8771, 0.0521], ["Si", 0.3787, 0.6222, 0.0431], ["Si", 0.6255, 0.3765, 0.041], ["Si", 0.8694, 0.1215, 0.048], ["Si", 0.626, 0.8754, 0.0462], ["Si", 0.8798, 0.6365, 0.044], ["Si", 0.0047, 0.2082, 0.9963], ["Si", 0.2271, 0.0143, 0.0042], ["Si", 0.0384, 0.7452, 0.0019], ["Si", 0.2245, 0.5181, 0.0019], ["Si", 0.5276, 0.2228, 0.9948], ["Si", 0.7338, 0.0155, 0.0006], ["Si", 0.5208, 0.7396, 0.9995], ["Si", 0.7303, 0.5343, 0.0011], ["Ti", 0.8945, 0.5615, 0.9148], ["O", 0.3104, 0.293, 0.8012], ["O", 0.4766, 0.5342, 0.9262], ["O", 0.6116, 0.3463, 0.5733], ["Ti", 0.62, 0.6313, 0.7495], ["Ti", 0.3507, 0.8725, 0.5414], ["O", 0.6069, 0.1756, 0.8702], ["O", 0.7282, 0.1637, 0.7417], ["Be", 0.8649, 0.4265, 0.6345], ["O", 0.8707, 0.5731, 0.6386], ["Be", 0.5106, 0.1398, 0.9058], ["O", 0.7923, 0.8592, 0.8311], ["Be", 0.3866, 0.908, 0.9335], ["O", 0.8155, 0.3239, 0.8254], ["O", 0.366, 0.255, 0.5887], ["O", 0.8321, 0.0999, 0.8265], ["O", 0.4612, 0.4468, 0.6295], ["O", 0.9531, 0.5622, 0.7256], ["O", 0.6238, 0.9149, 0.6775], ["O", 0.2089, 0.2233, 0.5017], ["Be", 0.2247, 0.4181, 0.7177], ["Ti", 0.401, 0.3995, 0.9129], ["Be", 0.1255, 0.0599, 0.8186], ["Be", 0.1625, 0.4329, 0.9149], ["Ti", 0.4802, 0.9358, 0.7732], ["O", 0.9841, 0.4499, 0.4997], ["O", 0.127, 0.1214, 0.9941], ["O", 0.023, 0.1583, 0.6625], ["O", 0.135, 0.3996, 0.5673], ["O", 0.1827, 0.5538, 0.7117], ["O", 0.6059, 0.8098, 0.7618], ["O", 0.6306, 0.1166, 0.982], ["O", 0.0267, 0.5054, 0.808], ["O", 0.2389, 0.3593, 0.8816], ["O", 0.8117, 0.3249, 0.67], ["Ti", 0.215, 0.2622, 0.562], ["O", 0.2505, 0.9446, 0.957], ["O", 0.0197, 0.4126, 0.6538], ["Be", 0.9029, 0.0636, 0.9298], ["O", 0.0804, 0.2181, 0.8274], ["Ti", 0.5433, 0.9449, 0.6278], ["O", 0.1989, 0.02, 0.8632], ["O", 0.5852, 0.3044, 0.7817], ["O", 0.2906, 0.7768, 0.4969], ["O", 0.1417, 0.3045, 0.7246], ["O", 0.3561, 0.5874, 0.5697], ["Be", 0.3436, 0.9742, 0.8664], ["O", 0.4704, 0.8174, 0.9589], ["O", 0.1118, 0.1335, 0.5777], ["O", 0.9018, 0.6352, 0.5472], ["O", 0.573, 0.1045, 0.6125], ["Ti", 0.0744, 0.6121, 0.765], ["O", 0.8034, 0.9308, 0.7447], ["O", 0.2093, 0.7642, 0.6723], ["O", 0.0441, 0.0192, 0.501], ["O", 0.1264, 0.6222, 0.4675], ["O", 0.5283, 0.5173, 0.5043], ["Ti", 0.7493, 0.7053, 0.853], ["O", 0.5019, 0.5567, 0.7831], ["O", 0.6224, 0.1194, 0.4696], ["Ti", 0.5006, 0.5148, 0.5665], ["O", 0.9541, 0.9654, 0.8946], ["Be", 0.8959, 0.6997, 0.7236], ["O", 0.3701, 0.8691, 0.7276], ["O", 0.7661, 0.287, 0.5065], ["O", 0.5581, 0.2849, 0.6784], ["Ti", 0.672, 0.1741, 0.8178], ["O", 0.041, 0.4975, 0.9145], ["Ti", 0.1082, 0.0676, 0.7093], ["Be", 0.8936, 0.8572, 0.9287], ["Be", 0.0779, 0.8452, 0.6768], ["O", 0.3799, 0.9003, 0.819], ["O", 0.8598, 0.3926, 0.5813], ["Be", 0.7187, 0.9082, 0.7886], ["O", 0.1107, 0.6081, 0.604], ["O", 0.8133, 0.9694, 0.9565], ["O", 0.1189, 0.766, 0.8636], ["Be", 0.3658, 0.998, 0.697], ["Ti", 0.3083, 0.1941, 0.7474], ["O", 0.9697, 0.7455, 0.7687], ["Ti", 0.8622, 0.4718, 0.7989], ["Ti", 0.3066, 0.7131, 0.7177], ["O", 0.1332, 0.6334, 0.9899], ["O", 0.3586, 0.6219, 0.8582], ["O", 0.6977, 0.7814, 0.5103], ["O", 0.277, 0.0106, 0.5375], ["Ti", 0.9342, 0.2143, 0.7986], ["O", 0.9586, 0.1327, 0.7406], ["O", 0.8001, 0.484, 0.9567], ["O", 0.4763, 0.2567, 0.9432], ["Ti", 0.278, 0.7479, 0.8395], ["Be", 0.7469, 0.3389, 0.5526], ["Be", 0.5848, 0.8617, 0.5253], ["O", 0.3642, 0.3804, 0.7238], ["O", 0.7807, 0.7939, 0.6136], ["Ti", 0.7605, 0.7012, 0.5667], ["Be", 0.9015, 0.9655, 0.8419], ["Be", 0.8273, 0.7115, 0.6542], ["O", 0.2318, 0.7009, 0.7764], ["O", 0.4778, 0.3886, 0.8581], ["Be", 0.0806, 0.0807, 0.6235], ["O", 0.432, 0.027, 0.9033], ["O", 0.07, 0.913, 0.7242], ["Be", 0.8278, 0.0661, 0.7371], ["Be", 0.4829, 0.6252, 0.8859], ["O", 0.3112, 0.8408, 0.8927], ["O", 0.3823, 0.9454, 0.6471], ["O", 0.9411, 0.1886, 0.9479], ["O", 0.9685, 0.749, 0.6746], ["Ti", 0.4583, 0.3981, 0.7999], ["O", 0.1235, 0.9579, 0.645], ["O", 0.4934, 0.9286, 0.4952], ["O", 0.2592, 0.449, 0.9546], ["O", 0.2671, 0.1105, 0.6915], ["O", 0.3689, 0.3725, 0.4679], ["Be", 0.7064, 0.8524, 0.7136], ["O", 0.6419, 0.4817, 0.7145], ["O", 0.7571, 0.7162, 0.7046], ["O", 0.6158, 0.0142, 0.8007], ["O", 0.7475, 0.6054, 0.7892], ["O", 0.4391, 0.0829, 0.7421], ["O", 0.0138, 0.9707, 0.8086], ["O", 0.1959, 0.0898, 0.7703], ["O", 0.0179, 0.8194, 0.9547], ["Ti", 0.9842, 0.3013, 0.697], ["Be", 0.2045, 0.2931, 0.8381], ["O", 0.6286, 0.6075, 0.582], ["Ti", 0.9869, 0.4894, 0.5585], ["O", 0.5968, 0.695, 0.8679], ["Be", 0.1434, 0.0584, 0.5316], ["Ti", 0.4829, 0.4588, 0.6873], ["Be", 0.2508, 0.8747, 0.6341], ["O", 0.8909, 0.3487, 0.7521], ["Ti", 0.1392, 0.8945, 0.9016], ["Ti", 0.0399, 0.5896, 0.6584], ["Ti", 0.6953, 0.3063, 0.7134], ["Be", 0.9937, 0.8868, 0.7681], ["O", 0.8389, 0.7301, 0.9089], ["O", 0.4487, 0.6283, 0.7019], ["O", 0.5232, 0.8592, 0.5716], ["O", 0.827, 0.5402, 0.8605], ["O", 0.8768, 0.8773, 0.4674], ["O", 0.6308, 0.6406, 0.9877], ["Be", 0.242, 0.6578, 0.5868], ["O", 0.2634, 0.8013, 0.5888], ["Ti", 0.5186, 0.2625, 0.6133]]}, "structure_after_r2scan": {"lattice_angstrom": [[10.88, 0.0, 0.0], [0.0, 10.88, 0.0], [0.0, 0.0, 29.908]], "sites_fractional": [["Si", 0.9878, 0.9818, 0.4549], ["Si", 0.268, 0.2713, 0.4536], ["Si", 0.0223, 0.5174, 0.448], ["Si", 0.224, 0.722, 0.4527], ["Si", 0.5257, 0.0119, 0.451], ["Si", 0.723, 0.2259, 0.4591], ["Si", 0.4774, 0.4727, 0.4559], ["Si", 0.7696, 0.7883, 0.4575], ["Si", 0.1289, 0.3738, 0.4059], ["Si", 0.3717, 0.1196, 0.4118], ["Si", 0.1221, 0.8702, 0.409], ["Si", 0.3766, 0.6217, 0.411], ["Si", 0.6223, 0.3686, 0.4115], ["Si", 0.875, 0.1278, 0.4133], ["Si", 0.6315, 0.8769, 0.4058], ["Si", 0.8663, 0.6283, 0.413], ["Si", 0.9974, 0.2476, 0.3643], ["Si", 0.248, 0.997, 0.3646], ["Si", 0.9948, 0.7477, 0.364], ["Si", 0.2541, 0.5015, 0.3625], ["Si", 0.4972, 0.2468, 0.3645], ["Si", 0.7567, 0.0056, 0.3631], ["Si", 0.4999, 0.748, 0.3644], ["Si", 0.7465, 0.4983, 0.366], ["Si", 0.125, 0.125, 0.3183], ["Si", 0.375, 0.375, 0.3183], ["Si", 0.125, 0.625, 0.3183], ["Si", 0.375, 0.875, 0.3183], ["Si", 0.625, 0.125, 0.3183], ["Si", 0.875, 0.375, 0.3183], ["Si", 0.625, 0.625, 0.3183], ["Si", 0.875, 0.875, 0.3183], ["Si", 0.0, 0.0, 0.2728], ["Si", 0.25, 0.25, 0.2728], ["Si", 0.0, 0.5, 0.2728], ["Si", 0.25, 0.75, 0.2728], ["Si", 0.5, 0.0, 0.2728], ["Si", 0.75, 0.25, 0.2728], ["Si", 0.5, 0.5, 0.2728], ["Si", 0.75, 0.75, 0.2728], ["Si", 0.125, 0.375, 0.2274], ["Si", 0.375, 0.125, 0.2274], ["Si", 0.125, 0.875, 0.2274], ["Si", 0.375, 0.625, 0.2274], ["Si", 0.625, 0.375, 0.2274], ["Si", 0.875, 0.125, 0.2274], ["Si", 0.625, 0.875, 0.2274], ["Si", 0.875, 0.625, 0.2274], ["Si", 0.0, 0.25, 0.1819], ["Si", 0.25, 0.0, 0.1819], ["Si", 0.0, 0.75, 0.1819], ["Si", 0.25, 0.5, 0.1819], ["Si", 0.5, 0.25, 0.1819], ["Si", 0.75, 0.0, 0.1819], ["Si", 0.5, 0.75, 0.1819], ["Si", 0.75, 0.5, 0.1819], ["Si", 0.125, 0.125, 0.1364], ["Si", 0.375, 0.375, 0.1364], ["Si", 0.125, 0.625, 0.1364], ["Si", 0.375, 0.875, 0.1364], ["Si", 0.625, 0.125, 0.1364], ["Si", 0.875, 0.375, 0.1364], ["Si", 0.625, 0.625, 0.1364], ["Si", 0.875, 0.875, 0.1364], ["Si", 0.996, 0.0008, 0.0931], ["Si", 0.2476, 0.253, 0.088], ["Si", 0.9964, 0.5012, 0.0893], ["Si", 0.2565, 0.7459, 0.092], ["Si", 0.4997, 0.0012, 0.0905], ["Si", 0.7475, 0.2547, 0.0904], ["Si", 0.4993, 0.4977, 0.0895], ["Si", 0.7526, 0.7536, 0.0909], ["Si", 0.1104, 0.372, 0.0411], ["Si", 0.3798, 0.1263, 0.0426], ["Si", 0.1303, 0.8788, 0.0522], ["Si", 0.3793, 0.6252, 0.0432], ["Si", 0.6258, 0.3781, 0.0411], ["Si", 0.8699, 0.1233, 0.0478], ["Si", 0.627, 0.8769, 0.046], ["Si", 0.88, 0.6375, 0.0431], ["Si", 0.0056, 0.2106, 0.9967], ["Si", 0.2262, 0.0163, 0.0044], ["Si", 0.04, 0.7473, 0.0017], ["Si", 0.2244, 0.5216, 0.003], ["Si", 0.5284, 0.2236, 0.996], ["Si", 0.7343, 0.0176, 0.0007], ["Si", 0.5212, 0.7422, 0.9996], ["Si", 0.7285, 0.5364, 0.001], ["Ti", 0.8948, 0.5654, 0.9164], ["O", 0.3097, 0.3005, 0.8013], ["O", 0.4732, 0.5398, 0.9251], ["O", 0.6095, 0.3525, 0.5729], ["Ti", 0.6223, 0.6387, 0.7495], ["Ti", 0.3541, 0.8781, 0.539], ["O", 0.61, 0.1793, 0.8722], ["O", 0.7329, 0.1711, 0.7402], ["Be", 0.871, 0.4315, 0.6317], ["O", 0.8771, 0.578, 0.6348], ["Be", 0.5129, 0.1435, 0.908], ["O", 0.796, 0.8646, 0.8307], ["Be", 0.3882, 0.9125, 0.9342], ["O", 0.8148, 0.3294, 0.8256], ["O", 0.362, 0.274, 0.5898], ["O", 0.8358, 0.107, 0.8272], ["O", 0.4684, 0.4606, 0.63], ["O", 0.964, 0.5668, 0.7224], ["O", 0.6391, 0.925, 0.6757], ["O", 0.2102, 0.2237, 0.502], ["Be", 0.2325, 0.4281, 0.7184], ["Ti", 0.3992, 0.4028, 0.9144], ["Be", 0.1263, 0.0589, 0.8177], ["Be", 0.1623, 0.4349, 0.9162], ["Ti", 0.4871, 0.945, 0.7746], ["O", 0.9666, 0.4362, 0.4898], ["O", 0.1275, 0.1232, 0.9925], ["O", 0.0304, 0.1668, 0.6619], ["O", 0.1298, 0.4195, 0.5615], ["O", 0.1936, 0.5639, 0.7125], ["O", 0.616, 0.8193, 0.7613], ["O", 0.6305, 0.1177, 0.9813], ["O", 0.0287, 0.5158, 0.8068], ["O", 0.2385, 0.3638, 0.882], ["O", 0.8175, 0.3345, 0.6697], ["Ti", 0.2146, 0.2808, 0.5612], ["O", 0.2509, 0.9471, 0.9567], ["O", 0.0244, 0.4136, 0.6508], ["Be", 0.9036, 0.068, 0.9302], ["O", 0.0814, 0.2265, 0.8271], ["Ti", 0.5507, 0.9564, 0.6274], ["O", 0.1991, 0.0216, 0.8622], ["O", 0.5853, 0.3067, 0.7837], ["O", 0.282, 0.7775, 0.4983], ["O", 0.1467, 0.316, 0.724], ["O", 0.3728, 0.6029, 0.5688], ["Be", 0.3438, 0.9798, 0.8671], ["O", 0.4716, 0.82, 0.9584], ["O", 0.1205, 0.1495, 0.5769], ["O", 0.9166, 0.6317, 0.5438], ["O", 0.5742, 0.1177, 0.6121], ["Ti", 0.0782, 0.6223, 0.7638], ["O", 0.8159, 0.9384, 0.7454], ["O", 0.223, 0.7852, 0.6752], ["O", 0.0502, 0.0315, 0.4991], ["O", 0.1227, 0.6166, 0.468], ["O", 0.5341, 0.5179, 0.5034], ["Ti", 0.7532, 0.7104, 0.853], ["O", 0.5107, 0.5618, 0.7842], ["O", 0.6218, 0.1156, 0.4695], ["Ti", 0.5122, 0.5226, 0.5651], ["O", 0.9559, 0.9699, 0.8944], ["Be", 0.9039, 0.7029, 0.7205], ["O", 0.3836, 0.8785, 0.7287], ["O", 0.7619, 0.2802, 0.5066], ["O", 0.5635, 0.2957, 0.6779], ["Ti", 0.6761, 0.1833, 0.8203], ["O", 0.0397, 0.4985, 0.9153], ["Ti", 0.1114, 0.075, 0.7089], ["Be", 0.8942, 0.8622, 0.9289], ["Be", 0.0847, 0.8535, 0.6752], ["O", 0.3844, 0.9086, 0.8195], ["O", 0.8541, 0.3891, 0.5794], ["Be", 0.7232, 0.9143, 0.7884], ["O", 0.1474, 0.6182, 0.6138], ["O", 0.8137, 0.9721, 0.956], ["O", 0.1212, 0.7698, 0.864], ["Be", 0.3754, 0.0082, 0.6988], ["Ti", 0.3099, 0.2015, 0.7478], ["O", 0.9713, 0.7523, 0.7656], ["Ti", 0.8639, 0.4792, 0.8005], ["Ti", 0.3144, 0.7232, 0.7188], ["O", 0.1362, 0.6377, 0.9885], ["O", 0.3628, 0.6293, 0.8554], ["O", 0.7042, 0.7816, 0.5099], ["O", 0.2818, 0.0159, 0.535], ["Ti", 0.9364, 0.2216, 0.7988], ["O", 0.9625, 0.1426, 0.7398], ["O", 0.796, 0.4858, 0.9555], ["O", 0.4764, 0.2598, 0.9442], ["Ti", 0.2798, 0.7567, 0.8394], ["Be", 0.7417, 0.3335, 0.5518], ["Be", 0.5914, 0.862, 0.5255], ["O", 0.3703, 0.3885, 0.7242], ["O", 0.7984, 0.7988, 0.6104], ["Ti", 0.7762, 0.7029, 0.5651], ["Be", 0.9045, 0.9712, 0.842], ["Be", 0.8383, 0.7162, 0.6516], ["O", 0.2345, 0.7138, 0.7762], ["O", 0.4758, 0.3909, 0.8589], ["Be", 0.0901, 0.0911, 0.6222], ["O", 0.4321, 0.0323, 0.9039], ["O", 0.0626, 0.9236, 0.7216], ["Be", 0.8329, 0.0755, 0.7361], ["Be", 0.4837, 0.6301, 0.8849], ["O", 0.3133, 0.8454, 0.8926], ["O", 0.3927, 0.9593, 0.649], ["O", 0.9414, 0.1932, 0.9479], ["O", 0.9795, 0.7527, 0.6723], ["Ti", 0.4604, 0.4032, 0.8011], ["O", 0.1321, 0.9679, 0.6433], ["O", 0.4958, 0.9223, 0.4944], ["O", 0.259, 0.4511, 0.9555], ["O", 0.2726, 0.1175, 0.6925], ["O", 0.3696, 0.3729, 0.4702], ["Be", 0.7173, 0.8583, 0.7122], ["O", 0.6483, 0.4887, 0.7155], ["O", 0.7672, 0.7236, 0.7021], ["O", 0.6236, 0.0227, 0.8005], ["O", 0.7546, 0.613, 0.7885], ["O", 0.4431, 0.0933, 0.744], ["O", 0.0128, 0.9751, 0.8069], ["O", 0.1961, 0.0957, 0.77], ["O", 0.0198, 0.8227, 0.954], ["Ti", 0.9895, 0.3101, 0.6965], ["Be", 0.2052, 0.2991, 0.8385], ["O", 0.644, 0.6113, 0.5806], ["Ti", 0.9729, 0.4749, 0.5475], ["O", 0.6003, 0.6962, 0.8671], ["Be", 0.1557, 0.0822, 0.5253], ["Ti", 0.4893, 0.4682, 0.6878], ["Be", 0.2628, 0.8897, 0.6348], ["O", 0.8961, 0.3566, 0.7529], ["Ti", 0.14, 0.8971, 0.9028], ["Ti", 0.0466, 0.5901, 0.6576], ["Ti", 0.7016, 0.3147, 0.7129], ["Be", 0.9763, 0.8979, 0.7647], ["O", 0.8402, 0.7348, 0.9089], ["O", 0.4606, 0.6382, 0.7037], ["O", 0.5346, 0.8705, 0.5725], ["O", 0.8308, 0.5468, 0.8605], ["O", 0.8817, 0.8809, 0.4691], ["O", 0.6297, 0.6423, 0.9863], ["Be", 0.264, 0.6715, 0.5903], ["O", 0.2804, 0.814, 0.5908], ["Ti", 0.5171, 0.2732, 0.6138]]}, "definitions": "The barrier for holes is the channel's valence edge less the insulator's, and that for electrons is the insulator's conduction edge less the channel's. By our own rule, the glass's valence edge passes over one filled level for every 20 anions, which in oxides usually puts it 0.2 to 0.7 eV under the highest, and with nitrogen can put it further. Its conduction edge passes over up to as many empty levels that are spread over fewer than ten atoms.", "notes_on_the_results": {"why_null": "Most of this design's stacks have no gap, so charge can cross their interfaces and pin the line-up. The mean barriers are left null, as are those of each stack with no gap."}, "run_times": ["r²SCAN and HSE06 on the channel's crystal in our DFT code (8 atoms): 26 s on 16 vCPUs (Intel Xeon).", "melt, quench and vibrations of the glass with PET-MAD, 6 runs (120 atoms): 2,001 to 2,997 s each on 4 vCPUs (AMD EPYC, Intel Xeon).", "r²SCAN relaxation of the glass in our DFT code, 6 runs (120 atoms): 255 to 1,014 s each on 16 vCPUs (AMD EPYC, Intel Xeon).", "levels of the glass in our DFT code, once with HSE06 and twice with dielectric-dependent PBE0, 6 runs (120 atoms): 254 to 688 s each on 16 vCPUs (AMD EPYC, Intel Xeon).", "melt and quench of the insulator on the channel with PET-MAD, 10 runs (234 atoms): 1,028 to 6,361 s each on 16 vCPUs (AMD EPYC).", "r²SCAN relaxation of the stack in our DFT code, 10 runs (234 atoms): 130 to 381 s each on 16 vCPUs (AMD EPYC, Intel Xeon)."]}